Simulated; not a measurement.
{"formula": "SrIr4SnP2", "space_group": "P4/mmm", "property": "Mössbauer parameters", "of": {"nucleus": "119Sn"}, "method": {"name": "r²SCAN", "program": "dft", "known_error": "In our tests its isomer shifts missed 27 measured ones by 0.12 mm/s on average, and its splittings were typically a quarter off, and too large for tin(II)."}, "notes": ["The parameters are for atoms at rest. Velocities are for the γ ray of 23.87 keV. The splitting has the sign of eQVzz, for the excited level's tabulated quadrupole moment Q of −132 mb (Stone, IAEA, INDC(NDS)-0833, 2021).", "The isomer shift is against CaSnO₃ or SnO₂, from the density at the nucleus by a straight line that is fitted to the measured shifts of 27 sites. How well it ranks similar crystals hasn't been tested.", "Spin–orbit coupling is left out, which can move the gradients at and beside Ir and Sn. In our tests it moved some heavy elements' by next to nothing, and Bi's in Bi₂Se₃ by over half."], "values": {"sites": {"Sn": {"isomer_shift_mm_per_s": 1.2, "quadrupole_splitting_mm_per_s": 0.25, "Vzz_1e21_V_per_m2": -3.05, "asymmetry": 0, "Vzz_axis": "along c"}}}, "structure": {"cell": {"a": 4.065, "c": 8.952}, "sites": [["Sr", "1a", 0, 0, 0], ["Ir", "4i", 0, 0.5, 0.2992], ["Sn", "1b", 0, 0, 0.5], ["P", "2h", 0.5, 0.5, 0.1837]], "relaxed_in": "r²SCAN", "starting_structure": "a calculated one from the Alexandria database"}, "ground_state": {"method": "r²SCAN", "program": "dft", "energy_above_hull_meV_per_atom": 60, "magnetic_order": "none"}, "notes_on_the_results": {"notes": ["By Löwdin's projections, Sn's valence shell holds 1.36 s and 2.80 p electrons, of which the p orbital along the axis of Vzz holds 0.94 electrons, and the two across it 0.93 each on average. These counts move charge from anions to cations, so they compare only between sites with like neighbours, and to about 0.03 electron. In our tests an imbalance of under 0.2 electron followed the gradient poorly. In a few test crystals an s electron was worth about +3.6 mm/s of shift, and a p electron −0.4."]}, "run_times": {"this_property": ["r²SCAN single point with electric field gradients (8 atoms, 2,700 k-points): 6 s on 16 vCPUs (AMD EPYC).", "r²SCAN single point with electric field gradients (8 atoms, 1,210 k-points): 18 s on 4 vCPUs (AMD EPYC).", "r²SCAN single point (8 atoms, 576 k-points): 9 s on 4 vCPUs (AMD EPYC).", "Together these used 3.4 vCPU-minutes."]}}